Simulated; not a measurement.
{"formula": "SmMn(SeO3)2Cl", "space_group": "P-1", "property": "band gap and magnetic moments under pressure", "method": {"name": "r²SCAN+U (U = 1.7 eV on Mn), from cells of slightly less and more volume with the shape and atoms relaxed, at 0 K", "program": "our DFT code", "known_error": "In our tests of r²SCAN on nine mostly stiff crystals without moments, the gap's dE/d ln V was on average 1.0 eV from the measured one and its dE/dP 7 meV per GPa, though a soft crystal's error per GPa can be many times that, and those tests say nothing of a magnet's slopes; none of those tests used our PAW files with 4f in the core."}, "notes": ["With 4f held in the core, the band edges are those of the other electrons, and the real crystal may have a 4f level between them.", "The remaining notes are on the crystal's structure and ground state.", "Sm is calculated as trivalent, with its 4f electrons held in the core, so their moment and levels are left out. Its PAW file is pslibrary's, regenerated with an added f projector that was set by agreement with VASP.", "Sm's empty 4f level may really lie below the conduction band, and narrow the gap.", "In our tests on oxides of divalent Mn or Ni, the gap in r²SCAN with a U was mostly too narrow, by up to 1.8 eV.", "r²SCAN+U can choose the wrong magnetic order, or give one to a crystal that really has none."], "caution": "Some of these results are doubtful; see the notes after them.", "values": {"gap_slope_with_pressure_meV_per_GPa": -15.2, "gap_slope_with_log_volume_eV": 0.72, "least_direct_gap_slope_with_log_volume_eV": 0.48, "log_moment_slope_with_log_volume": 0.0, "hydrostatic_bulk_modulus_GPa": 47.5}, "structure": {"cell": {"a": 7.019, "b": 7.245, "c": 8.055, "alpha": 86.63, "beta": 71.8, "gamma": 64.28}, "sites": [["Sm", "2i", 0.1812, 0.1693, 0.4682], ["Mn", "2i", 0.1962, 0.0962, 0.9793], ["Se", "2i", 0.1796, 0.5249, 0.1827], ["Se", "2i", 0.2967, 0.7389, 0.6825], ["Cl", "2i", 0.4355, 0.851, 0.169], ["O", "2i", 0.0825, 0.2762, 0.7772], ["O", "2i", 0.0916, 0.8938, 0.5997], ["O", "2i", 0.125, 0.3156, 0.1863], ["O", "2i", 0.1727, 0.8292, 0.8987], ["O", "2i", 0.1834, 0.5234, 0.3933], ["O", "2i", 0.4469, 0.8773, 0.6136]], "relaxed_in": "r²SCAN+U (U = 1.7 eV on Mn)", "starting_structure": "a measured one from the Crystallography Open Database"}, "ground_state": {"method": "r²SCAN+U", "program": "our DFT code", "energy_above_hull_meV_per_atom": 0, "band_gap_eV": 3.77, "magnetic_order_without_4f_moments": "ferromagnetic", "kind_of_order_is_decided_in_this_method": false}, "notes_on_the_results": {"notes": ["With 2% less and more volume (steps of 0.02 in ln V), and the shape and atoms relaxed, in the same magnetic order, the pressure changes by +1.00 and −0.90 GPa, which is a bulk modulus of 47.5 GPa. Each 1% of volume changes a by 0.19%, b by 0.43% and c by 0.31%, and the angles too.", "The r²SCAN+U gap changes by −14 meV when squeezed and by +15 meV when stretched, so dE/d ln V is 0.72 eV and dE/dP is −15.2 meV per GPa.", "The least direct gap changes by −9 meV when squeezed and by +10 meV when stretched, so its dE/d ln V is 0.48 eV and its dE/dP is −10.2 meV per GPa.", "The integral of the spin density's size, which is 0.46 μB per atom, changes by 0.00% when squeezed and by 0.00% when stretched, so d ln m/d ln V is 0.00. The net moment doesn't change.", "A slope of under 1 eV in the volume is within the method's error, so even its sign is unsure.", "The remaining notes are on the crystal's structure and ground state.", "The magnetic order is undecided, since the lowest states are too close to rank with confidence.", "The gap depends on the order: in r²SCAN+U and on the same k-points, another state, with opposed spins and no net moment, has a gap that is 0.06 eV wider."]}, "run_times": {"this_property": ["Our DFT code, r²SCAN+U relaxation in a fixed cell, 9 runs (22 atoms, 120 k-points, spin-polarised): from 56 s (3 steps) to 2.5 min (6 steps) on 16 vCPUs (AMD EPYC), summing to 14 min.", "Our DFT code, r²SCAN+U single point with band energies, 3 runs (22 atoms, 120 k-points, bands at 81 k-points, spin-polarised): 47 to 54 s each on 16 vCPUs (AMD EPYC), summing to 2.5 min.", "Together these used 4.4 vCPU-hours."]}}